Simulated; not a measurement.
{"formula": "LiPa4O10", "space_group": "I4/m", "property": "band gap", "method": {"name": "HSE06, without phonons or spin–orbit coupling", "program": "The DFT code, with its own PAW data", "known_error": "We have no test on such magnets, and in our tests on 44 magnetic insulators of 3d metals HSE06 missed the measured gap by 0.7 eV on average."}, "notes": ["Spin–orbit coupling, which is left out, splits the 5f bands of protactinium, and may change this gap markedly.", "HSE06 with spin–orbit coupling isn't set up here for magnets.", "The remaining notes are on the crystal's structure and ground state.", "Few compounds of Pa have been made, so a missing competing phase is likelier than usual.", "r²SCAN can give a metal moments that are too large, or that the real one lacks, and can choose the wrong order."], "caution": "The crystal's structure or ground state is in some doubt; see the notes after the results.", "structure": {"cell": {"a": 8.481, "c": 5.367}, "sites": [["Li", "2a", 0, 0, 0], ["Pa", "8h", 0.2052, 0.3971, 0], ["O", "4d", 0, 0.5, 0.25], ["O", "16i", 0.1019, 0.2091, 0.259]], "relaxed_in": "r²SCAN", "starting_structure": "a calculated one from the Alexandria database"}, "values": {"band_gap_eV": 0.15, "gap_type": null, "least_direct_gap_eV": null, "band_gap_with_spin_orbit_eV": null, "sizes_of_the_largest_moments_within_atomic_spheres_μB": {"Pa": 0.43}}, "ground_state": {"method": "r²SCAN", "program": "dft", "energy_above_hull_meV_per_atom": 0, "band_gap_eV": 0.0, "band_gap_with_spin_orbit_eV": 0.0, "magnetic_order": "ferromagnetic"}, "notes_on_the_results": {"notes": ["By itself the majority spin has a gap of 0.15 eV, and the minority spin one of 4.76.", "The band edges were sought over the whole zone, but the least direct gap wasn't.", "HSE06's state is the lowest that the DFT code found in a search among other orbitals, spin states and valences, in the ground state's cell and magnetic order.", "It lies 0.3 meV per atom below the state that HSE06 reaches without a search, which has no gap.", "So the result hangs on a very small difference in energy.", "Atoms of Pa whose moments are alike in size in r²SCAN, at about 0.20 μB, have from 0.12 to 0.43 μB in it.", "Its electrons have less symmetry than the structure, which wasn't relaxed in that state.", "A distortion would probably widen the gap.", "The search can miss a lower state, and doesn't try orders of the charges or orbitals that need a larger cell.", "The gap is from a k-mesh of 125 points, and changes by under 1% on one of 343.", "The remaining notes are on the crystal's structure and ground state.", "The ground state's Fermi level lies about 0.2 eV above a gap of about 3.3 eV, with 1 electron between them for every 15 atoms. r²SCAN puts the filled 5f levels of protactinium too high and the empty ones too low, which can close a gap, and then makes its magnetic order unreliable. Such salts are usually insulators, so the real crystal may well have a gap.", "Spin–orbit coupling takes the ground state's density of states at the Fermi level from 0.41 to 0.71 per eV per atom. So large a change may come from a sharp peak, and is then unreliable.", "Spin–orbit coupling takes the ground state's largest spin moment from 0.20 to 0.10 μB."]}, "run_times": {"this_property": ["HSE06 single point (15 atoms, 5×5×5 k-mesh, spin-polarised): 95 s on 16 vCPUs (Intel Xeon).", "HSE06 search for a lower state of the electrons (15 atoms, 5×5×5 k-mesh, spin-polarised): 34 min on 16 vCPUs (Intel Xeon).", "HSE06 single point with a search for the band edges (15 atoms, 5×5×5 k-mesh, spin-polarised): 2.8 min on 16 vCPUs (Intel Xeon).", "HSE06 single point with a search for the band edges, on a denser k-mesh (15 atoms, 7×7×7 k-mesh, spin-polarised): 9.3 min on 16 vCPUs (Intel Xeon).", "Together these used 13 vCPU-hours."]}}